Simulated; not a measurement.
{"material": "amorphous Zn₆₆Si₂₆W₈ oxide", "nominal_atomic_percent": {"O": 58.68, "Si": 10.74, "W": 3.31, "Zn": 27.27}, "how_its_cells_were_made": "The learned potential PET-MAD-S 1.6 cooled 6 melts of about 100 atoms (starting temperature 3100 to 4100 K) at 68 to 90 K/ps, with its pressure corrected to DFT's, to 45% of their starting temperature, and then to 300 K in a few ps. VASP, in r²SCAN+rVV10 without spin, then relaxed each glass's atoms and volume at 0 K. Springs kept the hot anions from pairing. So fast a quench leaves more disorder than a real glass has, and the composition may really crystallise or unmix.", "cells": 6, "density": {"method": "The volume that VASP's r²SCAN+rVV10 gave after the learned potential's quench.", "known_error": "It was 4% from the measured density (root mean square) in 45 oxide glasses and dense films.", "g_per_cm3": 4.7}, "thermal_conductivity": {"method": "Calculated by the harmonic theory of Allen and Feldman, in r²SCAN+rVV10 without spin, by our plane-wave PAW DFT code. That relaxed each cell's atoms again at its volume, to 0.003 eV/Å, and found its force constants by perturbation theory, at 500 eV and Γ. They were interpolated to 4×4×4 wavevectors, with the long-ranged forces of the Born charges. A mode's diffusivity sums its couplings to the others by the heat flux, and we gave that sum's delta function a Gaussian's standard deviation of 1.1 meV, which is four spacings of the lower half of the modes. The modes have Bose–Einstein statistics, and the structure is frozen at every temperature. Anharmonicity, the long free paths of sound waves, any electrons' heat and a film's interfaces are left out.", "known_error": "It usually reads low, and it failed its check on films. For about 55 bulk oxide glasses at room temperature, it gave a median 0.8 of the measured value, and 0.65 to 1.1 for eight in ten. About a quarter of those were measured as diffusivities, which we multiplied by our own heat capacities. For 19 oxide and nitride films the median was 0.8 too, but that range was 0.5 to 1.6, and it predicted the changes between one laboratory's films no better than assuming none. In–Zn and In–Ga–Zn oxides read 0.45 to 0.75, and no oxide of Hf or Zr could be checked. Other temperatures are nearly unchecked, and the cold values can be much lower still, as Si₃N₄'s was at 100 K.", "numerical_tests": "In tests on three to fourteen oxide cells each, other k-points, a higher cutoff or HSE06 moved the value at 300 K by under 2%. Twice the atoms moved Al₂O₃'s by 2%, and SiO₂'s by −1 ± 8%. VASP's force constants, with our own sum, agreed within 3% in two cells.", "at_300_k_w_per_m_k": 0.603, "its_standard_error_over_the_cells": 0.02, "by_cell_at_300_k_w_per_m_k": {"1": 0.651, "2": 0.527, "3": 0.614, "4": 0.584, "5": 0.66, "6": 0.583}, "thermal_diffusivity_at_300_k_mm2_per_s": 0.258, "by_temperature_w_per_m_k": {"100 K": 0.374, "150 K": 0.47, "200 K": 0.531, "250 K": 0.573, "300 K": 0.603, "400 K": 0.644, "500 K": 0.668, "600 K": 0.683}}, "minimum_thermal_conductivity": {"method": "Cahill and Pohl's formula, for comparison, with the speeds of sound from Voigt's averages of VASP's r²SCAN+rVV10 elastic constants. For those a learned potential proposed how the ions follow a strain.", "known_error": "For about 75 oxides and nitrides, the value at 300 K was a median 1.0 times the measured one, and 0.7 to 1.6 for eight in ten. Such cells' Young's moduli average about a fifth under the measured ones, so the speeds are probably a tenth low.", "longitudinal_and_transverse_speeds_km_per_s": [4.7, 2.44], "at_300_k_w_per_m_k": 0.88, "at_high_temperature_w_per_m_k": 0.97}, "thermodynamics": {"method": "Our harmonic sums over the same r²SCAN+rVV10 modes of our DFT code, at constant volume.", "known_error": "They weren't checked against measurements. They leave out anharmonicity, expansion, the glass transition and the configurational entropy.", "heat_capacity_j_per_g_k": {"100 K": 0.23, "150 K": 0.325, "200 K": 0.398, "250 K": 0.454, "300 K": 0.497, "400 K": 0.557, "500 K": 0.594, "600 K": 0.618}, "vibrational_entropy_at_300_k_j_per_k_and_mole_of_atoms": 20.7, "zero_point_energy_mev_per_atom": 74.7}, "vibrations": {"method": "Our sums over the same harmonic r²SCAN+rVV10 modes and Allen–Feldman diffusivities of our DFT code, with the cells pooled. A participation ratio is 1 where all atoms share a mode's energy equally.", "known_error": "They weren't checked against measurements. In four cells of various glasses, VASP's wavenumbers agreed within about 5 cm⁻¹ (root mean square). So small a cell describes the lowest band poorly, and overstates a localised mode's participation ratio.", "columns": ["per cent of the modes", "their mean diffusivity in mm²/s", "per cent of the conductivity at 300 K", "their mean participation ratio at Γ", "per cent of the infrared intensity at Γ, by the Born charges of every cell"], "by_wavenumber_per_cm": {"0 to 100": [11.9, 0.452, 28.5, 0.25, 1.0], "100 to 200": [20.4, 0.345, 36.1, 0.36, 4.4], "200 to 300": [14.0, 0.22, 14.7, 0.38, 7.9], "300 to 400": [11.6, 0.157, 7.8, 0.3, 7.9], "400 to 500": [11.3, 0.141, 5.9, 0.25, 9.8], "500 to 600": [8.6, 0.125, 3.3, 0.18, 11.0], "600 to 700": [4.8, 0.089, 1.1, 0.09, 7.3], "700 to 800": [2.5, 0.056, 0.3, 0.06, 6.1], "800 to 900": [5.2, 0.096, 0.7, 0.11, 16.9], "900 to 1000": [6.6, 0.152, 1.2, 0.13, 18.5], "1000 to 1100": [2.7, 0.162, 0.4, 0.08, 7.3], "1100 to 1200": [0.5, 0.042, 0.0, 0.02, 1.9]}}, "dielectric_response": {"method": "Perturbation theory in r²SCAN+rVV10 by our DFT code, on a shifted 2×2×2 mesh, with the ions' part from the harmonic modes at Γ. One soft mode can dominate that part in a cell, so these are medians over every cell.", "known_error": "These weren't themselves checked against measurements. In 356 oxide cells both constants were a median 2% above those of a method in VASP, whose static constant erred by about 25% against measured oxides. That one was 1.6 to 1.8 times too high for five of nine films with much La or Zr, and only 0.4 to 0.6 of the four highest measured constants, those of Nb₂O₅, SrTa₂O₆, LaLuO₃ and a bismuth borate.", "electronic_dielectric_constant": 3.25, "static_dielectric_constant": 9.9, "mean_born_charges_e": {"O": -1.84, "Si": 3.2, "W": 4.73, "Zn": 2.13}}, "run_times": ["r²SCAN+rVV10 relaxation, perturbation theory with a field and Allen–Feldman sums in our DFT code, 6 runs (99 to 101 atoms): 477 to 630 s each on 16 vCPUs (AMD EPYC)."]}